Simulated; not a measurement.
{"formula": "CaAl12O19", "space_group": "P6_3/mmc", "property": "phonon spectrum", "method": {"name": "harmonic phonons by finite displacements in r²SCAN", "program": "Our DFT code for the forces and phonopy 4.13 for the interpolation, with our own scripts for the force constants and sums", "known_error": "In our tests of r²SCAN, 11 of 136 crystals with a measured structure had an imaginary mode, and in 7 crystals whose lowest mode was at 20i to 73i cm⁻¹, VASP's lay within 9 cm⁻¹ of it."}, "notes": ["The force constants are from frozen waves at 4 distinct wavevectors, on a superlattice that is at least 11 Å across.", "The LO–TO splitting is from Born charges and ε∞ found by perturbation theory in our DFT code with r²SCAN.", "The optical frequencies at Γ are without the shift of the longitudinal modes.", "The zone's boundary is listed only where a wave doubles the cell.", "The dispersion's lines are in the reciprocal axes of the conventional cell, and run from Γ up to the wave that doubles the primitive cell. A point with * is interpolated, which is least sure for the lowest branches, and can make a real mode imaginary. At ζ = 0 the longitudinal modes have their shift for that direction. Only the lowest and the highest modes are listed, and … stands for the rest.", "A negative frequency is an imaginary one.", "The remaining notes are on the crystal's structure and ground state.", "The gap in r²SCAN is typically 20 to 30% too narrow, by our tests."], "caution": "Some of these results are doubtful; see the notes after them.", "structure": {"cell": {"a": 5.562, "c": 21.819}, "sites": [["Ca", "2c", "1/3", "2/3", 0.25], ["Al", "2a", 0, 0, 0], ["Al", "2b", 0, 0, 0.25], ["Al", "4f", "1/3", "2/3", 0.5283], ["Al", "4f", "1/3", "2/3", 0.6912], ["Al", "12k", 0.1683, 0.3366, 0.1095], ["O", "4e", 0, 0, 0.1501], ["O", "4f", "1/3", "2/3", 0.0546], ["O", "6h", 0.8184, 0.6368, 0.25], ["O", "12k", 0.155, 0.31, 0.5523], ["O", "12k", 0.4966, 0.9932, 0.1494]], "relaxed_in": "r²SCAN", "starting_structure": "a calculated one from the Materials Project"}, "values": {"has_imaginary_modes": true, "most_imaginary_frequency_cm-1": -98, "most_imaginary_at": "M", "highest_frequency_cm-1": 929, "optical_frequencies_at_gamma_cm-1": [-89, -65, 72, 72, 78, 78, 86, 86, 102, 102, 135, 135, 137, 142, 143, 143, 155, 188, 188, 209, 209, 223, 223, 232, 234, 234, 242, 246, 258, 260, 272, 272, 274, 274, 274, 284, 284, 288, 288, 318, 319, 324, 324, 324, 324, 324, 325, 325, 333, 333, 336, 336, 337, 337, 338, 338, 341, 341, 346, 346, 347, 347, 348, 349, 358, 358, 370, 370, 375, 375, 389, 392, 392, 394, 394, 397, 397, 436, 436, 440, 444, 446, 446, 447, 447, 448, 448, 456, 456, 456, 456, 463, 463, 465, 468, 468, 476, 493, 493, 502, 516, 516, 526, 526, 532, 532, 533, 533, 540, 550, 556, 556, 556, 556, 568, 577, 578, 586, 598, 598, 598, 598, 601, 601, 603, 603, 613, 613, 617, 617, 621, 621, 625, 625, 638, 640, 640, 641, 641, 643, 667, 667, 668, 678, 685, 685, 685, 685, 688, 693, 693, 694, 694, 695, 695, 697, 697, 697, 697, 698, 699, 699, 703, 736, 736, 740, 740, 741, 741, 746, 746, 758, 766, 766, 784, 784, 788, 788, 788, 788, 805, 807, 832, 837, 846, 852, 872, 876, 891], "highest_longitudinal_frequency_at_gamma_cm-1": 926, "frequencies_at_zone_boundary_cm-1": {"M": [-98, -86, 67, 68, 109, 109, 145, 145, 152, 161, 170, 181, 185, 198, 199, 204, 214, 216, 216, 220, 229, 230, 230, 233, 236, 246, 248, 248, 260, 278, 278, 279, 288, 293, 295, 302, 307, 308, 313, 313, 314, 316, 318, 320, 322, 327, 331, 333, 333, 333, 346, 348, 352, 352, 354, 358, 358, 359, 363, 364, 366, 368, 370, 371, 371, 378, 381, 383, 384, 385, 392, 394, 398, 402, 402, 408, 412, 422, 425, 425, 426, 429, 430, 430, 433, 437, 438, 444, 454, 454, 456, 456, 460, 462, 465, 465, 465, 467, 471, 475, 480, 481, 483, 483, 491, 494, 500, 515, 520, 522, 522, 524, 525, 527, 533, 540, 540, 543, 550, 551, 552, 557, 560, 570, 576, 585, 587, 590, 599, 601, 603, 606, 610, 611, 613, 614, 616, 619, 620, 628, 640, 642, 643, 646, 661, 662, 662, 663, 667, 668, 677, 679, 690, 692, 692, 694, 702, 704, 704, 706, 708, 713, 714, 720, 724, 725, 728, 730, 732, 736, 743, 756, 757, 764, 764, 772, 788, 788, 790, 797, 800, 808, 817, 817, 830, 836, 846, 854, 879, 886, 927, 929], "L": [-92, -92, 68, 68, 109, 109, 145, 145, 155, 155, 177, 177, 190, 190, 201, 201, 216, 216, 222, 222, 225, 225, 230, 230, 244, 244, 247, 247, 266, 266, 280, 280, 290, 290, 298, 298, 311, 311, 313, 313, 317, 317, 320, 320, 323, 323, 332, 332, 332, 332, 344, 344, 349, 349, 356, 356, 359, 359, 360, 360, 369, 369, 370, 370, 379, 379, 383, 383, 384, 384, 395, 395, 402, 402, 403, 403, 411, 411, 427, 427, 428, 428, 431, 431, 435, 435, 442, 442, 452, 452, 457, 457, 459, 459, 463, 463, 469, 469, 477, 477, 479, 479, 483, 483, 489, 489, 508, 508, 521, 521, 524, 524, 525, 525, 538, 538, 540, 540, 550, 550, 559, 559, 561, 561, 578, 578, 596, 596, 600, 600, 603, 603, 608, 608, 615, 615, 616, 616, 626, 626, 641, 641, 644, 644, 662, 662, 662, 662, 668, 668, 678, 678, 691, 691, 693, 693, 703, 703, 704, 704, 712, 712, 716, 716, 724, 724, 731, 731, 731, 731, 749, 749, 761, 761, 768, 768, 788, 788, 795, 795, 803, 803, 816, 816, 835, 835, 849, 849, 883, 883, 928, 928], "A": [-58, -58, 41, 41, 41, 41, 76, 76, 85, 85, 85, 85, 120, 120, 120, 120, 143, 143, 194, 194, 198, 198, 198, 198, 230, 230, 230, 230, 244, 244, 249, 249, 259, 259, 274, 274, 274, 274, 285, 285, 285, 285, 314, 314, 324, 324, 324, 324, 328, 328, 328, 328, 336, 336, 337, 337, 337, 337, 346, 346, 346, 346, 346, 346, 351, 351, 351, 351, 370, 370, 373, 373, 373, 373, 394, 394, 394, 394, 394, 394, 440, 440, 444, 444, 444, 444, 450, 450, 450, 450, 456, 456, 456, 456, 458, 458, 482, 482, 484, 484, 484, 484, 520, 520, 520, 520, 534, 534, 534, 534, 546, 546, 556, 556, 556, 556, 568, 568, 577, 577, 598, 598, 598, 598, 602, 602, 602, 602, 615, 615, 615, 615, 623, 623, 623, 623, 640, 640, 641, 641, 641, 641, 665, 665, 672, 672, 683, 683, 685, 685, 685, 685, 693, 693, 693, 693, 696, 696, 696, 696, 698, 698, 698, 698, 702, 702, 737, 737, 737, 737, 744, 744, 744, 744, 766, 766, 784, 784, 788, 788, 788, 788, 806, 806, 834, 834, 849, 849, 874, 874, 890, 890]}, "dispersion_cm-1": {"(ζ, 0, 0)": {"ζ = 0": [-89, -65, 0, 0, 0, 72, 72, 78, 78, 86, 102, 102, 115, 135, 135, 137, 142, 143, 143, 155, 188, "…", 852, 872, 876, 891, 926], "ζ = 1/4*": [-95, -84, 63, 70, 90, 107, 121, 122, 123, 127, 131, 135, 136, 167, 168, "…", 856, 875, 881, 912, 924], "ζ = 1/2": [-98, -86, 67, 68, 109, 109, 145, 145, 152, 161, 170, 181, 185, 198, 199, 204, "…", 854, 879, 886, 927, 929]}, "(ζ, ζ, 0)": {"ζ = 0": [-89, -65, 0, 0, 0, 72, 72, 78, 78, 86, 102, 102, 115, 135, 135, 137, 142, 143, 143, 155, 188, "…", 852, 872, 876, 891, 926], "ζ = 1/3*": [-98, -84, 107, 107, 111, 111, 113, 117, 175, 194, 196, 196, 211, 211, 213, 217, 217, 228, 228, 247, 254, "…", 833, 843, 877, 882, 927, 927], "ζ = 1/2": [-98, -86, 67, 68, 109, 109, 145, 145, 152, 161, 170, 181, 185, 198, 199, 204, "…", 854, 879, 886, 927, 929]}, "(0, 0, ζ)": {"ζ = 0": [-65, -51, 0, 0, 0, 72, 72, 78, 78, 86, 86, 102, 102, 135, 135, 137, 142, 143, 155, 188, 188, 206, 209, 209, "…", 852, 872, 876, 889, 891], "ζ = 1/4*": [-63, -53, 21, 21, 38, 59, 59, 83, 83, 85, 85, 108, 108, 111, 131, 131, 142, 143, 176, 191, 191, 203, "…", 851, 872, 875, 890, 891], "ζ = 1/2": [-58, -58, 41, 41, 41, 41, 76, 76, 85, 85, 85, 85, 120, 120, 120, 120, 143, 143, 194, 194, 198, 198, 198, 198, 230, 230, 230, 230, 244, 244, 249, 249, 259, 259, 274, 274, 274, 274, 285, 285, 285, 285, 314, 314, "…", 806, 806, 834, 834, 849, 849, 874, 874, 890, 890]}}, "density_of_states": {"bin_width_cm-1": 50, "percent_of_modes": [0, 1, 3, 3, 5, 7, 9, 9, 8, 8, 7, 6, 8, 8, 6, 5, 4, 1, 1], "percent_imaginary": 1.0}, "mean_frequency_cm-1": null, "zero_point_energy_meV_per_atom": null, "vibrational_entropy_J_per_K_mol_atoms": null, "isochoric_heat_capacity_J_per_K_mol_atoms": null}, "ground_state": {"method": "r²SCAN", "program": "our DFT code", "energy_above_hull_meV_per_atom": 3, "magnetic_order": "none"}, "notes_on_the_results": {"notes": ["There are imaginary modes at 4 of the 4 wavevectors that were calculated. The lowest calculated mode is 98i cm⁻¹ at M. It has 93% of its kinetic energy on Al, and moves the atoms mostly along c. Al moves furthest. So the crystal would distort at 0 K, unless zero-point motion prevents it. Heat can make such a structure stable, which harmonic phonons can't show.", "The sums over the modes don't count as values, since they need every mode to be real. With every imaginary mode, which is 1.0% of all, taken as a real one of the same size, the sums over the zone give a mean frequency of 483 cm⁻¹, a zero-point energy of 89.9 meV per atom, and at 298 K an entropy of 12.2 and a heat capacity of 16.1 J/(K·mol of atoms). The lowest gap in the spectrum runs from 856 to 872 cm⁻¹."]}, "run_times": {"this_property": ["Our DFT code, r²SCAN single point (64 atoms, 32 k-points): 38 s on 4 vCPUs (AMD EPYC).", "Our DFT code, r²SCAN single point, 100 runs: from 22 s (64 atoms, 32 k-points) to 76 s (128 atoms, 16 k-points) on 16 vCPUs (AMD EPYC), summing to 89 min.", "Our DFT code, r²SCAN DFPT permittivity and Born charges with their ground state (64 atoms, 32 k-points, further k-points of its own for the field's response): 46 s on 16 vCPUs (AMD EPYC).", "phonopy, phonon spectrum and thermal properties from given force constants (64 atoms): 41 s on 4 vCPUs (Intel Xeon).", "phonopy, phonon density of states from given force constants (64 atoms): 8 s on 4 vCPUs (AMD EPYC).", "phonopy, phonon dispersion from given force constants (64 atoms): 4 s on 4 vCPUs (AMD EPYC).", "Together these used 24 vCPU-hours."]}}